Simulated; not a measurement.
{"formula": "Sc2TaCo2", "space_group": "Immm", "property": "plasma frequency and Fermi velocity", "method": {"name": "r²SCAN", "program": "The DFT code and BoltzTraP2 26.3.1", "known_error": "In our tests on 28 metals, its plasma frequencies missed the measured ones by 13% in the median and were mostly too high, most of all in the magnets Fe and FeSn, at 1.7 and 2.6 times the measured."}, "notes": ["BoltzTraP2 interpolated the bands from 2613 irreducible k-points. The sums over the Fermi surface are at 300 K, without spin–orbit coupling. The plasma frequency is Drude's, unscreened. All electrons are taken to have one mean free path λ, which isn't calculated. Correlations that make electrons heavier are left out.", "These are the figures of the magnetic order that is given, and can change much with that order.", "The remaining notes are on the crystal's structure and ground state.", "r²SCAN puts the magnetic metals Cr, Fe and Co too low in energy beside many of their compounds, so one that has been made can seem unstable, most of all where that element is among its competing phases."], "caution": "The crystal's structure or ground state is in some doubt; see the notes after the results.", "structure": {"cell": {"a": 3.838, "b": 5.215, "c": 8.403}, "sites": [["Sc", "4i", 0, 0, 0.2927], ["Ta", "2b", 0, 0.5, 0.5], ["Co", "4g", 0, 0.2858, 0]], "relaxed_in": "r²SCAN", "starting_structure": "a calculated one from the Alexandria database"}, "values": {"plasma_frequency_eV": 3.36, "rms_fermi_velocity_1e5_m_per_s": 3.52, "resistivity_times_mean_free_path_1e-16_ohm_m2": 17.2, "lowest_plasma_frequency_eV": 1.92, "highest_plasma_frequency_eV": 4.65, "resistivity_times_mean_free_path_along_best_axis_1e-16_ohm_m2": 9.55, "resistivity_times_mean_free_path_along_worst_axis_1e-16_ohm_m2": 38.3}, "ground_state": {"method": "r²SCAN", "program": "dft", "energy_above_hull_meV_per_atom": 133, "magnetic_order": "antiferromagnetic", "kind_of_order_is_decided_in_this_method": false}, "notes_on_the_results": {"notes": ["The plasma frequency is 4.65 eV along b, 2.91 along a and 1.92 along c, with a root mean square of 3.36. On their own k-mesh, these sums have 0.58 states per eV and atom at the Fermi level.", "The resistivity times λ is 9.55 × 10⁻¹⁶ Ω m² along b, 23.0 along a and 38.3 along c, with a harmonic mean of 17.2.", "The remaining notes are on the crystal's structure and ground state.", "The magnetic order is undecided, since the lowest states are too close to rank with confidence. DFT often gives a metal weak moments that the real one lacks, so this one's may not be real."]}, "run_times": {"this_property": ["r²SCAN single point with band energies, 12 runs (10 atoms, 540 k-points, spin-polarised): from 42 s (bands at 128 k-points) to 63 s (bands at 522 k-points) on 16 vCPUs (AMD EPYC), summing to 11 min.", "BoltzTraP2, band interpolation and Boltzmann transport, 4 runs (10 atoms): from 7 s (20 bands, 128 irreducible k-points) to 46 s (20 bands, 2,613 irreducible k-points) on 4 vCPUs (AMD EPYC), summing to 72 s.", "Together these used 2.9 vCPU-hours."]}}